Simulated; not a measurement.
{"material": "amorphous Nb₆₅La₁₈Bi₁₂Si₅ oxide", "nominal_atomic_percent": {"Bi": 3.78, "La": 5.67, "Nb": 20.47, "O": 68.5, "Si": 1.57}, "how_its_cells_were_made": "The learned potential PET-MAD-S 1.6 cooled 6 melts of about 100 atoms (starting temperature 3500 to 4100 K) at 78 to 90 K/ps, with its pressure corrected to DFT's, to 45% of their starting temperature, and then to 300 K in a few ps. VASP, in r²SCAN+rVV10 without spin, then relaxed each glass's atoms and volume at 0 K. Springs kept the hot anions from pairing. So fast a quench leaves more disorder than a real glass has, and the composition may really crystallise or unmix.", "cell": "Number 6 of 6. One cell's values scatter about the glass's.", "atoms_in_the_cell": {"Bi": 4, "La": 6, "Nb": 20, "O": 67, "Si": 1}, "structure": {"method": "A learned potential's quench, last relaxed in r²SCAN+rVV10 by our DFT code.", "cubic_cell_side_angstrom": 11.171, "positions_angstrom": {"Bi": [[10.42, 2.77, 1.25], [1.4, 2.58, 4.73], [2.39, 4.83, 10.76], [0.49, 7.53, 4.32]], "La": [[7.07, 4.62, 0.69], [8.15, 10.96, 8.66], [0.92, 8.14, 8.76], [5.91, 4.98, 5.14], [6.53, 9.71, 5.39], [4.24, 9.94, 9.95]], "Nb": [[1.91, 8.43, 1.36], [4.34, 2.22, 10.53], [2.42, 1.21, 1.52], [8.09, 6.57, 8.23], [7.43, 7.45, 2.92], [2.6, 5.42, 6.67], [0.06, 0.65, 9.81], [0.02, 4.6, 8.39], [9.48, 4.53, 4.11], [10.14, 6.29, 1.2], [8.9, 2.41, 6.43], [10.25, 10.56, 5.91], [9.69, 9.69, 2.42], [5.25, 1.46, 3.27], [4.76, 7.18, 0.97], [5.34, 1.48, 7.05], [3.2, 10.17, 3.79], [5.06, 6.61, 8.9], [7.48, 8.7, 11.01], [2.05, 0.06, 7.03]], "O": [[7.44, 1.84, 7.41], [3.18, 1.07, 3.58], [9.52, 7.58, 2.73], [5.49, 3.22, 3.42], [1.09, 1.18, 8.3], [10.66, 4.64, 2.56], [0.84, 0.66, 5.48], [2.95, 6.68, 1.22], [7.99, 5.49, 3.26], [4.4, 5.6, 7.41], [1.85, 8.89, 10.76], [0.13, 9.28, 1.66], [0.4, 9.67, 6.84], [4.69, 5.68, 10.76], [5.44, 3.23, 6.66], [0.38, 3.72, 9.94], [5.98, 2.85, 11.08], [3.6, 7.67, 9.01], [2.55, 10.02, 8.31], [3.93, 8.91, 1.07], [1.79, 7.02, 6.28], [8.01, 3.63, 5.23], [3.01, 10.1, 5.62], [8.35, 8.3, 9.36], [2.87, 3.0, 0.75], [0.71, 6.89, 2.22], [3.12, 0.64, 10.82], [1.02, 2.17, 2.61], [2.24, 10.5, 2.01], [6.68, 10.28, 10.41], [2.43, 8.43, 3.44], [10.07, 6.21, 8.38], [3.29, 4.88, 5.09], [4.97, 10.1, 3.53], [4.5, 1.26, 1.5], [8.73, 2.81, 2.74], [5.54, 0.9, 5.18], [1.19, 4.08, 6.87], [6.13, 10.76, 7.39], [6.4, 8.46, 1.61], [10.62, 9.72, 4.22], [8.21, 6.9, 0.79], [5.77, 6.14, 2.19], [3.53, 3.56, 9.48], [4.96, 1.23, 9.02], [11.03, 6.86, 10.94], [8.74, 9.65, 6.52], [7.01, 0.83, 2.84], [7.77, 5.95, 6.59], [1.63, 5.77, 8.69], [9.73, 3.59, 7.64], [7.06, 5.54, 9.36], [6.44, 7.42, 4.48], [10.45, 3.0, 4.96], [9.62, 0.47, 2.43], [9.88, 0.85, 7.15], [10.68, 10.13, 9.43], [8.83, 9.65, 0.73], [0.76, 0.96, 0.38], [8.0, 9.29, 3.48], [5.71, 7.86, 10.5], [3.38, 1.34, 6.78], [8.74, 0.9, 4.86], [9.59, 1.41, 9.96], [9.38, 4.66, 0.43], [10.31, 5.82, 5.05], [6.28, 7.62, 7.91]], "Si": [[8.49, 1.29, 3.29]]}}, "density": {"method": "The volume that VASP's r²SCAN+rVV10 gave after the learned potential's quench.", "known_error": "It was 4% from the measured density (root mean square) in 45 oxide glasses and dense films.", "g_per_cm3": 5.51}, "thermal_conductivity": {"method": "Calculated by the harmonic theory of Allen and Feldman, in r²SCAN+rVV10 without spin, by our plane-wave PAW DFT code. That relaxed the cell's atoms again at its volume, to 0.003 eV/Å, and found its force constants by perturbation theory, at 500 eV and Γ. They were interpolated to 4×4×4 wavevectors, with the long-ranged forces of the Born charges. A mode's diffusivity sums its couplings to the others by the heat flux, and we gave that sum's delta function a Gaussian's standard deviation of 1.1 meV, which is four spacings of the lower half of the modes. The modes have Bose–Einstein statistics, and the structure is frozen at every temperature. Anharmonicity, the long free paths of sound waves, any electrons' heat and a film's interfaces are left out.", "known_error": "It usually reads low, and it failed its check on films. For about 55 bulk oxide glasses at room temperature, it gave a median 0.8 of the measured value, and 0.65 to 1.1 for eight in ten. About a quarter of those were measured as diffusivities, which we multiplied by our own heat capacities. For 19 oxide and nitride films the median was 0.8 too, but that range was 0.5 to 1.6, and it predicted the changes between one laboratory's films no better than assuming none. In–Zn and In–Ga–Zn oxides read 0.45 to 0.75, and no oxide of Hf or Zr could be checked. Other temperatures are nearly unchecked, and the cold values can be much lower still, as Si₃N₄'s was at 100 K.", "cautions": ["Some of these results are doubtful; see the notes after them."], "at_300_k_w_per_m_k": 0.69, "along_x_y_and_z_at_300_k_w_per_m_k": [0.763, 0.626, 0.682], "by_temperature_w_per_m_k": {"100 K": 0.345, "150 K": 0.474, "200 K": 0.57, "250 K": 0.639, "300 K": 0.69, "400 K": 0.756, "500 K": 0.794, "600 K": 0.816}, "notes_on_the_results": {"cautions": ["In this cell, some interpolated modes away from Γ are imaginary, and are left out."]}}, "dielectric_response": {"method": "Perturbation theory in r²SCAN+rVV10 by our DFT code, on a shifted 2×2×2 mesh, with the ions' part from the harmonic modes at Γ. One soft mode can dominate that part in a cell.", "known_error": "These weren't themselves checked against measurements. In 356 oxide cells both constants were a median 2% above those of a method in VASP, whose static constant erred by about 25% against measured oxides. That one was 1.6 to 1.8 times too high for five of nine films with much La or Zr, and only 0.4 to 0.6 of the four highest measured constants, those of Nb₂O₅, SrTa₂O₆, LaLuO₃ and a bismuth borate.", "electronic_dielectric_constant": 4.61, "static_dielectric_constant": 23.9, "mean_born_charges_e": {"Bi": 4.48, "La": 4.63, "Nb": 5.79, "O": -2.47, "Si": 3.81}}, "run_times": ["r²SCAN+rVV10 relaxation, perturbation theory with a field and Allen–Feldman sums in our DFT code (98 atoms): 730 s on 16 vCPUs (AMD EPYC)."]}